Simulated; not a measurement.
{"material": "amorphous La₅₉Si₃₀Al₁₁ oxide", "nominal_atomic_percent": {"Al": 4.15, "La": 22.26, "O": 62.26, "Si": 11.32}, "how_its_cells_were_made": "The learned potential PET-MAD-S 1.6 cooled 6 melts of about 98 atoms (starting temperature 3500 to 4400 K) at 77 to 97 K/ps, with its pressure corrected to DFT's, to 45% of their starting temperature, and then to 300 K in a few ps. VASP, in r²SCAN+rVV10 without spin, then relaxed each glass's atoms and volume at 0 K. Springs kept the hot anions from pairing. So fast a quench leaves more disorder than a real glass has, and the composition may really crystallise or unmix.", "cells": 6, "density": {"method": "The volume that VASP's r²SCAN+rVV10 gave after the learned potential's quench.", "known_error": "It was 4% from the measured density (root mean square) in 45 oxide glasses and dense films.", "g_per_cm3": 5.02}, "thermal_conductivity": {"method": "Calculated by the harmonic theory of Allen and Feldman, in r²SCAN+rVV10 without spin, by our plane-wave PAW DFT code. That relaxed each cell's atoms again at its volume, to 0.003 eV/Å, and found its force constants by perturbation theory, at 500 eV and Γ. They were interpolated to 4×4×4 wavevectors, with the long-ranged forces of the Born charges. A mode's diffusivity sums its couplings to the others by the heat flux, and we gave that sum's delta function a Gaussian's standard deviation of 1 meV, which is four spacings of the lower half of the modes. The modes have Bose–Einstein statistics, and the structure is frozen at every temperature. Anharmonicity, the long free paths of sound waves, any electrons' heat and a film's interfaces are left out.", "known_error": "It usually reads low, and it failed its check on films. For about 55 bulk oxide glasses at room temperature, it gave a median 0.8 of the measured value, and 0.65 to 1.1 for eight in ten. About a quarter of those were measured as diffusivities, which we multiplied by our own heat capacities. For 19 oxide and nitride films the median was 0.8 too, but that range was 0.5 to 1.6, and it predicted the changes between one laboratory's films no better than assuming none. In–Zn and In–Ga–Zn oxides read 0.45 to 0.75, and no oxide of Hf or Zr could be checked. Other temperatures are nearly unchecked, and the cold values can be much lower still, as Si₃N₄'s was at 100 K.", "numerical_tests": "In tests on three to fourteen oxide cells each, other k-points, a higher cutoff or HSE06 moved the value at 300 K by under 2%. Twice the atoms moved Al₂O₃'s by 2%, and SiO₂'s by −1 ± 8%. VASP's force constants, with our own sum, agreed within 3% in two cells.", "at_300_k_w_per_m_k": 0.642, "its_standard_error_over_the_cells": 0.01, "by_cell_at_300_k_w_per_m_k": {"1": 0.629, "2": 0.651, "3": 0.614, "4": 0.636, "5": 0.63, "6": 0.693}, "thermal_diffusivity_at_300_k_mm2_per_s": 0.314, "by_temperature_w_per_m_k": {"100 K": 0.366, "150 K": 0.479, "200 K": 0.555, "250 K": 0.606, "300 K": 0.642, "400 K": 0.687, "500 K": 0.713, "600 K": 0.729}}, "minimum_thermal_conductivity": {"method": "Cahill and Pohl's formula, for comparison, with the speeds of sound from Voigt's averages of VASP's r²SCAN+rVV10 elastic constants. For those a learned potential proposed how the ions follow a strain.", "known_error": "For about 75 oxides and nitrides, the value at 300 K was a median 1.0 times the measured one, and 0.7 to 1.6 for eight in ten. Such cells' Young's moduli average about a fifth under the measured ones, so the speeds are probably a tenth low.", "longitudinal_and_transverse_speeds_km_per_s": [4.8, 2.47], "at_300_k_w_per_m_k": 0.81, "at_high_temperature_w_per_m_k": 0.89}, "thermodynamics": {"method": "Our harmonic sums over the same r²SCAN+rVV10 modes of our DFT code, at constant volume.", "known_error": "They weren't checked against measurements. They leave out anharmonicity, expansion, the glass transition and the configurational entropy.", "heat_capacity_j_per_g_k": {"100 K": 0.191, "150 K": 0.271, "200 K": 0.33, "250 K": 0.374, "300 K": 0.408, "400 K": 0.454, "500 K": 0.482, "600 K": 0.5}, "vibrational_entropy_at_300_k_j_per_k_and_mole_of_atoms": 21.2, "zero_point_energy_mev_per_atom": 71.6}, "vibrations": {"method": "Our sums over the same harmonic r²SCAN+rVV10 modes and Allen–Feldman diffusivities of our DFT code, with the cells pooled. A participation ratio is 1 where all atoms share a mode's energy equally.", "known_error": "They weren't checked against measurements. In four cells of various glasses, VASP's wavenumbers agreed within about 5 cm⁻¹ (root mean square). So small a cell describes the lowest band poorly, and overstates a localised mode's participation ratio.", "columns": ["per cent of the modes", "their mean diffusivity in mm²/s", "per cent of the conductivity at 300 K", "their mean participation ratio at Γ", "per cent of the infrared intensity at Γ, by the Born charges of every cell"], "by_wavenumber_per_cm": {"0 to 100": [11.9, 0.527, 26.8, 0.22, 1.6], "100 to 200": [20.7, 0.347, 29.7, 0.36, 10.9], "200 to 300": [16.3, 0.241, 15.1, 0.37, 16.7], "300 to 400": [12.3, 0.281, 11.8, 0.3, 13.1], "400 to 500": [11.2, 0.299, 9.9, 0.37, 11.6], "500 to 600": [7.9, 0.226, 4.6, 0.31, 4.6], "600 to 700": [2.9, 0.053, 0.3, 0.11, 3.3], "700 to 800": [2.4, 0.046, 0.2, 0.05, 4.5], "800 to 900": [6.2, 0.071, 0.5, 0.09, 13.1], "900 to 1000": [6.5, 0.149, 0.9, 0.12, 15.5], "1000 to 1100": [1.8, 0.128, 0.2, 0.06, 4.8], "1100 to 1200": [0.1, 0.05, 0.0, 0.03, 0.2]}}, "dielectric_response": {"method": "Perturbation theory in r²SCAN+rVV10 by our DFT code, on a shifted 2×2×2 mesh, with the ions' part from the harmonic modes at Γ. One soft mode can dominate that part in a cell, so these are medians over every cell.", "known_error": "These weren't themselves checked against measurements. In 356 oxide cells both constants were a median 2% above those of a method in VASP, whose static constant erred by about 25% against measured oxides. That one was 1.6 to 1.8 times too high for five of nine films with much La or Zr, and only 0.4 to 0.6 of the four highest measured constants, those of Nb₂O₅, SrTa₂O₆, LaLuO₃ and a bismuth borate.", "electronic_dielectric_constant": 3.49, "static_dielectric_constant": 16.2, "mean_born_charges_e": {"Al": 2.7, "La": 4.01, "O": -2.19, "Si": 3.11}}, "run_times": ["r²SCAN+rVV10 relaxation, perturbation theory with a field and Allen–Feldman sums in our DFT code, 6 runs (98 to 101 atoms): 524 to 813 s each on 16 vCPUs (AMD EPYC)."]}